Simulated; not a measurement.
{"formula": "ZrFe6Ge4", "space_group": "R-3m", "property": "band gap", "method": {"name": "HSE06, without phonons or spin–orbit coupling", "program": "dft", "known_error": "In our tests HSE06 closed several narrow gaps, of up to 0.3 eV, and an optical one of 0.75 eV. A zero can also be false where the real crystal has a lower symmetry."}, "notes": ["The remaining notes are on the crystal's structure and ground state.", "r²SCAN puts the magnetic metals Cr, Fe and Co too low in energy beside many of their compounds, so one that has been made can seem unstable, most of all where that element is among its competing phases.", "r²SCAN can give a metal moments that are too large, or that the real one lacks, and can choose the wrong order."], "values": {"band_gap_eV": 0.0}, "structure": {"cell": {"a": 5.095, "c": 20.052}, "sites": [["Zr", "3a", 0, 0, 0], ["Fe", "18h", 0.1632, 0.8368, 0.4366], ["Ge", "6c", 0, 0, 0.131], ["Ge", "6c", 0, 0, 0.3329]], "relaxed_in": "r²SCAN", "starting_structure": "a calculated one from the Materials Cloud three-dimensional crystals database, as copied in the data set Massive Atomic Diversity"}, "ground_state": {"method": "r²SCAN", "program": "dft", "energy_above_hull_meV_per_atom": 4, "band_gap_eV": 0.0, "magnetic_order": "antiferromagnetic"}, "run_times": {"this_property": ["HSE06 single point with band energies (22 atoms, 64 k-points, bands at 6 k-points, spin-polarised): 10 min on 32 vCPUs (Intel Xeon).", "HSE06 single point (22 atoms, 64 k-points, spin-polarised): 7.4 min on 16 vCPUs (AMD EPYC).", "Together these used 7.6 vCPU-hours."]}}